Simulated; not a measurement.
{"formula": "Ru(HF2)F3", "space_group": "C2/c", "property": "magnetic ordering temperature, exchange couplings and magnons", "method": {"name": "r²SCAN+rVV10 fit to collinear orders' energies, with a classical Monte Carlo", "program": "The DFT code and UppASD 6.0.2", "known_error": "On insulators in our tests, it came within a quarter of the measured ordering temperature for 8 of 17, and was mostly too high."}, "notes": ["The couplings are from the energies of collinear orders, with the relaxed crystal held. 16 runs were made, in cells of up to 28 atoms. The k-meshes have 30 to 60 points.", "The magnons are from linear spin-wave theory without anisotropy.", "The Curie–Weiss temperature is much rougher than an ordering temperature, and can have the wrong sign where couplings compete.", "A coupling's neighbours are the number of such pairs that an atom of its first site has, on average.", "With the same couplings, quantum spins S would have mean-field and Curie–Weiss temperatures (S + 1)/S times as large as these classical ones.", "The remaining notes are on the crystal's structure and ground state.", "Without a U, the gap in r²SCAN+rVV10 of a compound with moments on an open d shell can be several times too narrow.", "r²SCAN+rVV10 can choose the wrong magnetic order, or give one to a crystal that really has none."], "caution": "Some of these results are doubtful; see the notes after them.", "structure": {"cell": {"a": 9.107, "b": 5.659, "c": 7.218, "beta": 118.06}, "sites": [["Ru", "4a", 0, 0, 0], ["H", "4e", 0, 0.3307, 0.25], ["F", "4e", 0, 0.8533, 0.25], ["F", "8f", 0.0544, 0.3136, 0.4273], ["F", "8f", 0.2223, 0.0685, 0.1568]], "relaxed_in": "r²SCAN+rVV10", "starting_structure": "a calculated one from the Alexandria database"}, "values": {"neel_temperature_K": null, "mean_field_temperature_K": 61, "curie_weiss_temperature_K": -64, "model_keeps_the_order": true, "magnon_bandwidth_meV": 16, "fastest_magnon_speed_km_per_s": 8.7, "slowest_magnon_speed_km_per_s": 1.0, "mean_spins_with_what_they_induce_μB": {"Ru": 2.0}, "chief_couplings": [{"pair": "Ru–Ru", "distance_Å": 3.61, "neighbours": 2, "spins": "opposed", "J_meV": -7.73}, {"pair": "Ru–Ru", "distance_Å": 5.13, "neighbours": 4, "spins": "parallel", "J_meV": -0.09}, {"pair": "Ru–Ru", "distance_Å": 5.36, "neighbours": 2, "spins": "opposed", "J_meV": -0.19}, {"pair": "Ru–Ru", "distance_Å": 5.36, "neighbours": 2, "spins": "opposed", "J_meV": -0.16}]}, "ground_state": {"method": "r²SCAN+rVV10", "program": "dft", "energy_above_hull_meV_per_atom": 17, "magnetic_order": "antiferromagnetic"}, "notes_on_the_results": {"notes": ["They are fitted to E = −Σ J e·e over pairs of unit vectors, so a positive J favours parallel spins. There are 7 couplings, out to 7.1 Å, which take in those of longer bonds. Of the couplings, 3 are too small to tell from none, and taken as none. The fit has no separate term for one bond within that reach, at 7.07 Å, so its coupling is either missing or taken in by others. The fit misses the energies by 0.06 meV per spin, where those energies span 16 meV per spin.", "All of one atom's couplings add up to: Ru +15.8 meV. In such a sum each counts as positive where it favours this order. In the model, parallel spins lie 16 meV per spin above this order, with the structure held.", "In the model this order is stable against every small turn, so no spiral, canting or other order lies lower.", "In a classical Monte Carlo (UppASD) it orders at 12 K, against 61 K in mean field. In one direction the order has next to no stiffness, so the Monte Carlo's figure depends much on the shape of the sample that was simulated, and isn't given as a value.", "The remaining notes are on the crystal's structure and ground state.", "The ground state leaves out spin–orbit coupling, which is strong on Ru, and can change or remove the moments, and with them the order and any gap."]}, "run_times": {"this_property": ["r²SCAN+rVV10 single point, 15 runs (spin-polarised): from 4 s to 24 s (both of those: 28 atoms, 36 k-points) on 16 vCPUs, summing to 3.0 min.", "r²SCAN+rVV10 single point (14 atoms, 60 k-points, spin-polarised): 16 s on 4 vCPUs (Intel Xeon).", "UppASD, classical Heisenberg Monte Carlo temperature scan with the model's ground state and spin waves (4 spins and 20 couplings per cell, supercells of some thousands of spins): 16 s on 16 vCPUs (Intel Xeon).", "Together these used 53 vCPU-minutes."]}}